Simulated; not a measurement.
{"formula": "KNbO(P2O7)", "space_group": "P2_1/c", "property": "Bader charges", "method": {"name": "r²SCAN, with Bader's analysis of the density", "program": "our DFT code", "known_error": "In our tests on over 100 crystals, our DFT code's and VASP's mean charges of an element differed by 0.01 e in the median, and by about 0.3 e at most, in perchlorates, where our DFT code's match a calculation with all the electrons."}, "notes": ["Sites are numbered by element in the order of the structure's list, and are given only where an element's atoms differ by 0.05 e or more.", "A Bader charge is not an oxidation state: in a salt it's usually smaller, and in an alloy it also counts how the atoms share the space.", "Our own script averages the atoms' charges, and gives any maximum of the density on a bond between two like atoms of a non-metal or metalloid to those atoms.", "The remaining notes are on the crystal's structure and ground state.", "A real form can lie above another if it is made at high pressure or temperature. DFT can also misrank two forms, as r²SCAN puts rutile above anatase, and hcp Co above bcc.", "In a wide-gap oxide of Ti, V, Nb, Ta, Mo or W, the gap in r²SCAN is typically 0 to 15% below the measured edge of absorption, by our tests."], "caution": "The crystal's structure or ground state is in some doubt; see the notes after the results.", "structure": {"cell": {"a": 5.174, "b": 11.831, "c": 12.78, "beta": 113.04}, "sites": [["K", "4e", 0.1742, 0.1351, 0.4447], ["Nb", "4e", 0.4124, 0.1229, 0.1701], ["P", "4e", 0.1086, 0.6898, 0.8506], ["P", "4e", 0.1131, 0.0626, 0.8637], ["O", "4e", 0.0611, 0.1724, 0.7848], ["O", "4e", 0.0636, 0.2186, 0.1203], ["O", "4e", 0.1344, 0.5835, 0.9145], ["O", "4e", 0.177, 0.517, 0.6543], ["O", "4e", 0.2622, 0.5239, 0.3179], ["O", "4e", 0.2805, 0.1046, 0.9806], ["O", "4e", 0.3903, 0.7411, 0.8622], ["O", "4e", 0.4833, 0.6443, 0.186]], "relaxed_in": "r²SCAN", "starting_structure": "a measured one from the Crystallography Open Database"}, "values": {"mean_charges_e": {"K": 0.91, "Nb": 2.91, "P": 3.89, "O": -1.45}, "charges_of_unlike_sites_e": {"O1": -1.61, "O2": -1.48, "O3": -1.55, "O4": -1.48, "O5": -1.48, "O6": -1.54, "O7": -1.49, "O8": -0.96}, "mean_basin_volumes_Å3": {"K": 20.8, "Nb": 9.3, "P": 2.9, "O": 17.0}}, "ground_state": {"method": "r²SCAN", "program": "our DFT code", "energy_above_hull_meV_per_atom": 8, "magnetic_order": "none"}, "notes_on_the_results": {"notes": ["The basins leave out 4% of the cell, where the density is under 0.001 electrons per bohr³.", "The remaining notes are on the crystal's structure and ground state.", "The crystal lies 8 meV per atom above another structure of this formula, one from OQMD in space group C2/m."]}, "run_times": {"this_property": ["Our DFT code, r²SCAN single point with Bader charges (48 atoms, 72 k-points): 39 s on 16 vCPUs (AMD EPYC)."]}}